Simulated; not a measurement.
{"formula": "CaMgSi", "space_group": "Pnma", "property": "point defect", "of": {"defect": "Li on Mg's site"}, "method": {"name": "r²SCAN supercell at one k-point, searched from several starting structures in PBEsol, corrected for its size, and set against HSE06's band edges", "program": "VASP 6.6.1, with our DFT code for the band edges and the permittivity, and pydefect 0.10.1 for the correction", "known_error": "Twenty-four acceptors' levels were 0.26 eV from measured ones on average, and mostly too deep; formation energies were 0.5 eV off for Schottky and Frenkel pairs, nearly all in halides, and a like calculation of neutral oxygen vacancies was 0.8 eV off."}, "notes": ["Only the nearest neighbours are listed, so longer bonds may be left out."], "caution": "Some of these results are doubtful; see the notes after them.", "values": {"host_band_gap_eV": 0.29, "stable_charges": [0, -1], "transition_levels": [{"charges": "0/-1", "above_valence_band_eV": 0.01, "below_conduction_band_eV": 0.29, "kind": "shallow acceptor"}], "formation_energy_with_fermi_level_at_valence_band_top_eV": {"0": 0.03, "-1": 0.04}, "formation_energy_with_fermi_level_in_mid_gap_eV": -0.11, "growth_for_these_energies": {"favours_the_defect": "most", "chemical_potentials_from_elements_at_0_K_eV": {"Li": -0.16, "Mg": -0.29}, "in_equilibrium_with": ["solid CaSi from the Materials Project", "solid Li₂CaSi (structure by analogy)"]}}, "structure": {"cell": {"a": 7.473, "b": 4.426, "c": 8.272}, "sites": [["Ca", "4c", 0.0189, 0.25, 0.1811], ["Mg", "4c", 0.1435, 0.25, 0.5639], ["Si", "4c", 0.271, 0.25, 0.8861]], "relaxed_in": "r²SCAN", "starting_structure": "a measured one from the Crystallography Open Database"}, "ground_state": {"method": "r²SCAN", "program": "our DFT code", "energy_above_hull_meV_per_atom": 0, "magnetic_order": "none"}, "notes_on_the_results": {"notes": ["Charges from +1 to −1 were calculated, in a supercell of 48 atoms whose images lie 11.1 Å apart. There, at one mean-value k-point, away from Γ, VASP relaxed six defect structures with PBEsol, and then, with r²SCAN, the best at each charge that the defect held. A relaxation stops, often at its first step in the second functional, once it is predicted to gain under 4 meV more in the first or 8 meV in the second, and that gain is counted. One that runs out of steps may have up to 50 meV left. The size correction (after Kumagai and Oba) uses a static permittivity of 24 to 28 by axis, from our DFT code's perturbation theory with r²SCAN. That functional gives this crystal a direct gap of only 0.18 eV, so the permittivity is a rough one, from a coarse k-mesh that avoids the points of high symmetry.", "Aligned by the mean electrostatic potential, HSE06's valence-band top lies 0.13 eV below r²SCAN's, and its conduction-band bottom 0.01 eV above r²SCAN's, whose gap is 0.16 eV with the supercell's settings. Unless it is said below, a deep level stays put while those edges move, so its depth changes by that edge's shift.", "The level (0/−1) is shallow: no deeper state of its hole was found by a search that began in PBEsol, and a hydrogen-like model with a calculated band mass of 0.32 free-electron masses binds it by under 0.01 eV.", "At a charge of −1, it has 4 Si at 2.73 to 2.86 Å, 2 Mg at 3.21 to 3.24 Å and 3 Ca at 3.23 Å, where Mg had 4 Si at 2.73 to 2.83 Å, 2 Mg at 3.26 Å and 3 Ca at 3.29 Å.", "With the Fermi level less than 0.26 eV below the conduction-band bottom its energy is below zero, so it would form until it had pushed the Fermi level back.", "The remaining notes are on the crystal's structure and ground state.", "Learned potentials relaxed some other structures of this formula and put them higher, and DFT didn't calculate them, so one may still be lower.", "In r²SCAN, a gap as narrow as this crystal's is often half the real one, or less."]}, "run_times": {"this_property": ["Our DFT code, r²SCAN single point (12 atoms, 45 k-points): 5 s on 4 vCPUs (AMD EPYC).", "Our DFT code, HSE06 single point with band energies, 3 runs (12 atoms, 54 k-points): from 68 s (bands at 2 k-points) to 87 s (bands at 4 k-points) on 16 vCPUs (AMD EPYC), summing to 3.8 min.", "Our DFT code, r²SCAN single point with band energies (12 atoms, 72 k-points, bands at 4 k-points): 8 s on 4 vCPUs (AMD EPYC).", "Our DFT code, r²SCAN DFPT permittivity and Born charges with their ground state (12 atoms, 45 k-points): 84 s on 16 vCPUs (AMD EPYC).", "Our DFT code, r²SCAN DFPT Γ-point phonons with their ground state (12 atoms, 45 k-points): 5.2 min on 16 vCPUs (AMD EPYC).", "pydefect, finite-size charge corrections, 5 runs: 2 s each on 4 vCPUs (Intel Xeon), summing to 10 s.", "Its runs, timed or not, include those on the perfect crystal, and any on an element, but not those behind its hull of competing phases."]}}